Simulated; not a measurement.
{"property": "hyperfine couplings of a paramagnetic defect, as ESR and ENDOR would see them", "host": "3C-SiC", "formula": "SiC", "defect": "N on a site of C next to a vacancy of C", "symbol": "N_C–v_C", "charge": 0, "spin_S": "1/2", "method": "Every coupling is calculated by DFT, and not measured, in the plane-wave PAW program VASP 6.6.1 (a patched build), with the tensors as in Szász, Hornos, Marsman and Gali (Phys. Rev. B 88, 075202). Each is under its method's name: the screened hybrid HSE06; DD-PBE0, an unscreened hybrid with a share of 1/ε∞ = 0.153 of exact exchange (with ε∞ from r²SCAN in our DFT code); the meta-GGA r²SCAN; or the GGA PBEsol. With less exact exchange a trapped carrier tends to spread further. The cell has 216 sites, on r²SCAN's lattice from our DFT code, with the Γ point alone, a cutoff of 400 eV and the PAW files C, N and Si_GW. The starting structure and the spin came from an earlier search over sites, shapes and spins, in r²SCAN and HSE06 in our DFT code. HSE06 relaxed it at that spin, aiming at forces under 0.05 eV/Å. Each method was then made self-consistent at that one structure and spin, from HSE06's orbitals. The contact term includes VASP's perturbative term for the core's polarisation at C and N, which VASP finds with a GGA's potential in every method. It leaves out the frozen core's polarisation at Si. The calculation is scalar-relativistic, with no spin–orbit coupling, and so has no g shift and no orbital term. It has no vibrations either. Nuclear spins, moments and abundances are from EasySpin's table, after Stone (IAEA INDC(NDS)-0658 and 0650).", "lab_check": "For nuclei other than transition-metal guests' own, the method passed its check against 73 measured couplings of 45 centres: HSE06's median error in a coupling's size was 7%, with 65 within 30%. DD-PBE0's was 7%, r²SCAN's 10% and PBEsol's 19%. HSE06's median error in 16 measured quadrupole couplings' sizes was 8%, and 58 of 71 centres had the point group of their source's model. Signs weren't checked, and many of the measured values were read from abstracts or from others' tables. Another 8 measured centres have no finished calculation.", "known_error": "In tests in HSE06 on a few centres, the largest coupling of the atom with the most spin changed by up to 7% in a cell twice as large (5 centres, in SiC, AlN, Si₃N₄ and HfO₂), by up to 3% with a higher cutoff and finer grids (9 centres), and by under 1% when relaxed further (10). In the first two of those tests, weaker couplings changed by up to 11% and 6%. All of those were at the Γ point. For five more centres in smaller cells of InGaZnO₄, In₂O₃ and ZnO, three of them at a mean-value point, the higher cutoff and finer grids changed none by over 4%. In narrower gaps the spin reaches further, and the errors are larger: for Se⁺ in Si, in PBEsol, 512 sites on a mesh changed the nearest Si's coupling by about 20%, and a weaker one by over a factor of two. Each PAW file was tested on a few small radicals or free ions, against all-electron X2C in PySCF in the same functional, with the coupling's operator by our own code. Each isotope below has VASP's error in a for the worst test with s-like spin, and for the worst with pure p or d spin, whose a comes from polarisation alone, where there was such a test. Those errors are percentages of the all-electron HSE06 value, and a positive one lies on the side away from zero. With p or d spin, much of r²SCAN's and PBEsol's difference from HSE06 in a is this error in the core's treatment, so b and the atoms' spins compare the functionals more fairly. The field gradients weren't tested in that way. Quadrupole couplings of B, Zn, Ga, Ge and In may be somewhat off. Searching 61 defects again, with three times the random moves, found a lower state at 7 of their 183 stable charges (4%).", "definitions": "Couplings are for H = S·A·I, with the state's whole spin S, and include the sign of the isotope's magnetic moment. The isotropic part a is the contact term. The axial part b is half of the dipolar principal value of largest size, so an axial tensor has a + 2b along its axis and a − b across it. At g = 2, 28.0 MHz splits a line by 1 mT. Vzz is the electric field gradient's principal value of largest size, and η is |Vxx − Vyy|/|Vzz|. In the methods other than HSE06, b and Vzz are from the principal values whose axes lie nearest to HSE06's. An atom's spin is the net spin, in electrons, of all the space that is nearer to it than to any other atom, so a vacancy's is shared among its neighbours. The parts by angular momentum are those within its PAW sphere, which misses much of a diffuse orbital and can take in some of a neighbour's. Places are in Å from the defect's middle. They and the axes are in the Cartesian frame of the primitive cell below. A small v is a vacancy.", "notes": ["No mesh was run in this host to show the one k-point's error. In most centres in 4H-SiC a mesh moves some shell's coupling by over a tenth in PBEsol, so some here are probably as rough."], "structure_in_HSE06": {"in_words": "One N lies on a 4-fold site of C, with 3 Si at 1.79 to 1.80 Å. A 4-fold site of C is empty, 3.25 Å from the N. Of the host's other atoms, these have drawn together: Si–Si from 3.08 to 2.37 Å.", "atoms_as_element_x_y_z_spin": ["N -1.15 -0.07 1.15 -0.01", "Si 0.56 0.99 -0.57 0.11", "Si -2.13 -1.03 -0.01 0.00", "Si 0.01 -1.03 2.13 0.00", "Si -2.11 1.10 2.11 0.00", "Si -0.05 -0.98 -2.19 0.22", "Si 2.20 -0.99 0.05 0.22", "Si 2.22 1.34 -2.22 0.02"]}, "spin_on_all_atoms_by_element": {"HSE06": {"C": 0.35, "N": -0.01, "Si": 0.65}, "DD-PBE0": {"C": 0.36, "N": -0.01, "Si": 0.65}, "r²SCAN": {"C": 0.36, "N": -0.01, "Si": 0.65}, "PBEsol": {"C": 0.36, "N": 0.0, "Si": 0.64}}, "isotopes": {"¹⁴N": {"I": "1", "γ/2π_MHz/T": 3.078, "Q_barn": 0.02044, "natural_abundance_percent": 99.632, "tests_on_radicals": {"with s-like spin": {"all_electron_a_in_HSE06_MHz": 127, "VASP's_error_percent": {"HSE06": 2, "r²SCAN": 13, "PBEsol": 5}}, "with pure p spin": {"all_electron_a_in_HSE06_MHz": 26.2, "VASP's_error_percent": {"HSE06": 6, "r²SCAN": 67, "PBEsol": 22}}, "VASP's_error_in_b_in_HSE06_percent": 3}}, "²⁹Si": {"I": "1/2", "γ/2π_MHz/T": -8.465, "natural_abundance_percent": 4.6832, "tests_on_radicals": {"with s-like spin": {"all_electron_a_in_HSE06_MHz": -416, "VASP's_error_percent": {"HSE06": 1, "r²SCAN": -5, "PBEsol": 2}}, "with pure p spin": {"all_electron_a_in_HSE06_MHz": -145, "VASP's_error_percent": {"HSE06": 3, "r²SCAN": -15, "PBEsol": 8}}, "VASP's_error_in_b_in_HSE06_percent": -1}}, "¹³C": {"I": "1/2", "γ/2π_MHz/T": 10.708, "natural_abundance_percent": 1.07, "tests_on_radicals": {"with s-like spin": {"all_electron_a_in_HSE06_MHz": 288, "VASP's_error_percent": {"HSE06": 1, "r²SCAN": 9, "PBEsol": 5}}, "with pure p spin": {"all_electron_a_in_HSE06_MHz": 83.2, "VASP's_error_percent": {"HSE06": 5, "r²SCAN": 40, "PBEsol": 19}}, "VASP's_error_in_b_in_HSE06_percent": 3}}}, "about_the_shells": "No symmetry was imposed on the runs. The approximate point group has those of the crystal's operations that keep the nearby atoms within 0.07 Å (0.2 Å in a flexible network, if its bonds match), and the main spins and their couplings within 15%, in HSE06 or on a mesh if one was run. Spins and tensors are averaged over it, since the supercell and its k-point often have less symmetry than the defect. Where they split like nuclei by more than that, the group found is too low. A shell is the nuclei of one element that lie about as far from the defect's middle and whose principal values match within about 5% of the largest, by symmetry or by chance. Its values are their mean, and its place, neighbours and axis are those of one of them. Only the defect's own atoms, those with the most spin and the most strongly coupled are given, and none that lies nearly as close to the defect's image in the next cell. The values are for one frozen structure, whose spin can be gathered on fewer atoms than ESR finds. A real centre that hops or tunnels between like distortions shows their average, and one on another of the host's sites may differ.", "approximate_point_group": "Cs", "shells": [{"nucleus": "¹⁴N", "count": 1, "role": "the defect's own", "place_Å": "-1.15 -0.07 1.15", "from_the_nearest_atom_with_the_most_spin_Å": 3.63, "neighbours": "3 Si at 1.79 to 1.80 Å", "spin_on_each_atom": {"HSE06": -0.006, "DD-PBE0": -0.005, "r²SCAN": -0.005, "PBEsol": -0.001}, "spin_in_its_sphere_in_HSE06": {"s": -0.001, "p": -0.004}, "isotropic_a_MHz": {"DD-PBE0": -2.28, "r²SCAN": -2.79}, "core's_part_of_a_in_HSE06_MHz": 0.25, "axial_b_MHz": {"HSE06": -0.2, "DD-PBE0": -0.15, "r²SCAN": -0.17, "PBEsol": -0.05}, "principal_values_in_HSE06_MHz": [-3.12, -2.55, -2.5], "axis_of_b_in_HSE06": "-0.60 -0.52 0.60", "quadrupole_coupling_eQVzz/h_MHz": {"HSE06": -2.06, "DD-PBE0": -2.03, "r²SCAN": -2.0, "PBEsol": -1.81}, "η_in_HSE06": 0.02}, {"nucleus": "²⁹Si", "count": 2, "role": "the one with the most spin in HSE06", "place_Å": "2.20 -0.99 0.05", "neighbours": "3 C at 1.87 to 1.92 Å and 1 Si at 2.64 Å", "spin_on_each_atom": {"HSE06": 0.225, "DD-PBE0": 0.216, "r²SCAN": 0.22, "PBEsol": 0.158}, "spin_in_its_sphere_in_HSE06": {"s": 0.025, "p": 0.086, "d": 0.006}, "isotropic_a_MHz": {"DD-PBE0": -211, "r²SCAN": -234}, "axial_b_MHz": {"HSE06": -29.4, "DD-PBE0": -28.2, "r²SCAN": -28.4, "PBEsol": -20.2}, "principal_values_in_HSE06_MHz": [-282, -195, -192], "axis_of_b_in_HSE06": "-0.58 0.65 -0.49"}, {"nucleus": "²⁹Si", "count": 1, "place_Å": "0.56 0.99 -0.57", "from_the_nearest_atom_with_the_most_spin_Å": 2.63, "neighbours": "2 C at 2.01 to 2.02 Å and 3 Si at 2.37 to 2.64 Å", "spin_on_each_atom": {"HSE06": 0.105, "DD-PBE0": 0.109, "r²SCAN": 0.104, "PBEsol": 0.102}, "spin_in_its_sphere_in_HSE06": {"s": -0.01, "p": 0.001, "d": 0.029}, "isotropic_a_MHz": {"DD-PBE0": 77.6, "r²SCAN": 84.1}, "axial_b_MHz": {"HSE06": -7.87, "DD-PBE0": -7.52, "r²SCAN": -8.27, "PBEsol": -5.55}, "principal_values_in_HSE06_MHz": [107, 97.2, 78.7], "axis_of_b_in_HSE06": "0.71 0.00 0.71"}, {"nucleus": "¹³C", "count": 2, "place_Å": "1.20 2.17 0.94", "from_the_nearest_atom_with_the_most_spin_Å": 3.43, "neighbours": "4 Si at 1.87 to 2.02 Å", "spin_on_each_atom": {"HSE06": 0.05, "DD-PBE0": 0.05, "r²SCAN": 0.051, "PBEsol": 0.042}, "spin_in_its_sphere_in_HSE06": {"s": 0.006, "p": 0.026}, "isotropic_a_MHz": {"DD-PBE0": 40.8, "r²SCAN": 45.3}, "core's_part_of_a_in_HSE06_MHz": -4.56, "axial_b_MHz": {"HSE06": 4.75, "DD-PBE0": 4.7, "r²SCAN": 4.81, "PBEsol": 3.65}, "principal_values_in_HSE06_MHz": [50.9, 36.8, 36.5], "axis_of_b_in_HSE06": "0.51 0.62 0.59"}, {"nucleus": "¹³C", "count": 2, "place_Å": "3.36 0.08 1.05", "from_the_nearest_atom_with_the_most_spin_Å": 1.87, "neighbours": "4 Si at 1.87 to 1.90 Å", "spin_on_each_atom": {"HSE06": 0.057, "DD-PBE0": 0.056, "r²SCAN": 0.057, "PBEsol": 0.045}, "spin_in_its_sphere_in_HSE06": {"s": 0.005, "p": 0.028}, "isotropic_a_MHz": {"DD-PBE0": 25.6, "r²SCAN": 31.8}, "core's_part_of_a_in_HSE06_MHz": -5.48, "axial_b_MHz": {"HSE06": 5.59, "DD-PBE0": 5.56, "r²SCAN": 5.78, "PBEsol": 4.43}, "principal_values_in_HSE06_MHz": [38.5, 21.9, 21.6], "axis_of_b_in_HSE06": "0.73 0.10 0.68"}, {"nucleus": "²⁹Si", "count": 2, "place_Å": "-2.13 -1.02 -4.43", "from_the_nearest_atom_with_the_most_spin_Å": 3.06, "neighbours": "4 C at 1.88 to 1.89 Å", "spin_on_each_atom": {"HSE06": 0.014, "DD-PBE0": 0.014, "r²SCAN": 0.014, "PBEsol": 0.013}, "spin_in_its_sphere_in_HSE06": {"s": 0.002, "p": 0.006, "d": 0.003}, "isotropic_a_MHz": {"DD-PBE0": -16.6, "r²SCAN": -18.1}, "axial_b_MHz": {"HSE06": -2.35, "DD-PBE0": -2.33, "r²SCAN": -2.43, "PBEsol": -1.86}, "principal_values_in_HSE06_MHz": [-21.5, -14.7, -14.2], "axis_of_b_in_HSE06": "0.53 0.72 0.45"}, {"nucleus": "¹³C", "count": 2, "place_Å": "1.11 -2.12 1.06", "from_the_nearest_atom_with_the_most_spin_Å": 1.87, "neighbours": "4 Si at 1.87 to 1.89 Å", "spin_on_each_atom": {"HSE06": 0.021, "DD-PBE0": 0.021, "r²SCAN": 0.021, "PBEsol": 0.02}, "spin_in_its_sphere_in_HSE06": {"s": 0.002, "p": 0.01}, "isotropic_a_MHz": {"DD-PBE0": 13.1, "r²SCAN": 14.9}, "core's_part_of_a_in_HSE06_MHz": -1.84, "axial_b_MHz": {"HSE06": 2.25, "DD-PBE0": 2.24, "r²SCAN": 2.27, "PBEsol": 1.78}, "principal_values_in_HSE06_MHz": [17.4, 10.7, 10.5], "axis_of_b_in_HSE06": "-0.22 0.75 -0.63"}, {"nucleus": "²⁹Si", "count": 2, "place_Å": "-2.13 -3.20 -2.23", "from_the_nearest_atom_with_the_most_spin_Å": 3.05, "neighbours": "4 C at 1.88 to 1.89 Å", "spin_on_each_atom": {"HSE06": 0.008, "DD-PBE0": 0.008, "r²SCAN": 0.008, "PBEsol": 0.01}, "spin_in_its_sphere_in_HSE06": {"s": 0.001, "p": 0.003, "d": 0.001}, "isotropic_a_MHz": {"DD-PBE0": -9.4, "r²SCAN": -9.83}, "axial_b_MHz": {"HSE06": -1.34, "DD-PBE0": -1.37, "r²SCAN": -1.38, "PBEsol": -1.51}, "principal_values_in_HSE06_MHz": [-12.2, -8.24, -8.05], "axis_of_b_in_HSE06": "0.55 0.46 0.70"}], "agreement_between_methods": {"about": "Each is against HSE06. The overlap is 1 − Σ|s − s′|/Σ(|s| + |s′|) over all atoms, and is 1 where their spins are the same. The counts and the mean are over the shells above that have a principal value of 5 MHz or more in HSE06, and the mean is of the changes' sizes, in the principal value whose axis lies nearest to that of HSE06's largest.", "DD-PBE0": {"overlap_of_the_atoms'_spins": 0.98, "shells_with_the_same_sign_of_a": "7 of 7", "same_strongest_shell": true, "mean_change_in_the_largest_principal_value_percent": 4}, "r²SCAN": {"overlap_of_the_atoms'_spins": 0.98, "shells_with_the_same_sign_of_a": "7 of 7", "same_strongest_shell": true, "mean_change_in_the_largest_principal_value_percent": 8}, "PBEsol": {"overlap_of_the_atoms'_spins": 0.81, "shells_with_the_same_sign_of_a": "7 of 7", "same_strongest_shell": true}}, "host_crystal": {"space_group": "F-43m", "primitive_cell_Å": ["2.1783 -2.1783 0.0000", "-2.1783 0.0000 -2.1783", "2.1783 2.1783 0.0000"], "supercell_matrix": [[-3, 0, 3], [-3, 0, -3], [-3, -6, -3]], "nearest_image_Å": 13.1}, "run_times": ["a rough start in PBEsol or PBEsol+U, an HSE06 relaxation, and the couplings in HSE06 and then in the three other methods, in VASP (215 atoms): 5,062 s on 16 vCPUs (Intel Xeon)."]}